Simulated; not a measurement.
{"film": "amorphous In–Ga–Zn oxide (In:Ga:Zn = 3:1:2)", "defect": "one added H", "method": "Plane-wave PAW DFT in VASP 6.6.1, with the potentials In_d, Ga_d_GW, Zn, O and H, at 450 eV, in a periodic amorphous cell of about 72 metal atoms, made self-consistent at the one k-point (¼, ¼, ¼). Each run begins with a rough one in PBEsol, which in a charged cell gives a BRMIX warning, as it starts from neutral atoms. Every run is a single point at a structure that r²SCAN relaxed in our DFT code, in a cell that a learned potential had quenched. A defect's structure is a minimum from a search about one site. It needn't be the lowest there, nor its charge the stable one. The cell has one defect for about 100 O, and a uniform background cancels any charge. Its O are matched to the perfect film's by the least movement, which also names any vacant site, and a distance from the defect is from the nearest of that site and its H. r²SCAN and LAK are meta-GGAs, and HSE06 is a screened hybrid. A quadrupole coupling, as NMR sees it, is C_Q = eQV_zz/h, where V_zz is the largest principal value in size of the electric field gradient at the nucleus, with the atoms at rest and no spin. η is that tensor's asymmetry, from 0 to 1, and near 1 the sign of C_Q means little. Q is 2.85783 for ²H, −25.58 for ¹⁷O, 772 for ¹¹⁵In, 107 for ⁷¹Ga and 122 for ⁶⁷Zn, in mb (Pyykkö, Mol. Phys. 116, 1328, 2018), the last good to 8%. The cores are frozen, so their polarisation is left out. The atoms described are any H, any hydroxyl's O, the nearest metal to any H on metal and, where electrons are trapped, the nearby metal or pair of metals whose spheres gain most s electrons in r²SCAN. Beside an H, those must also match the metals that hold the electrons in our DFT code. If that leaves no O or no metal, the most changed one is added, which is that within 4 Å whose 1s level the defect moves most, up or down. In, Ga and Zn count as bonded to O within 2.65, 2.35 and 2.5 Å, and to H within 2.45, 2.2 and 2.25, and H to O within 1.3.", "film's_making": "The film is modelled by 7 cubic, periodic and stoichiometric cells of 168 atoms, with no surface and no hydrogen of their own. A learned potential cooled each from a melt, at 10 K/ps from 1,900 to 700 K, at no pressure. 1 more of this film's cells was dropped for beginning to crystallise. r²SCAN relaxed the cells to zero pressure, though a cube keeps a shear stress of about 1 GPa, and aged them: it put a vacancy (neutral, and +2) or a proton at each O, or a hydride beside each metal atom, relaxed, undid that and relaxed again, and kept any form that was over 0.04 eV lower with no O–O or metal–metal bond. A wider search can still find lower ones. A sputtered or ALD film isn't made so, and its structure may differ.", "known_errors": "Against PySCF's r²SCAN with all electrons in 11 small molecules, the gradients at In, Ga and Zn were on average 10 to 12% too small with the usual potentials, and 2 to 4% with semicore ones, which free the next s and p shells. With either they were about 4% too small at O, and 3% too large at H. In four cells of amorphous InGaZnO₄, semicore potentials raised In's by 10%, Ga's by 9% and Zn's by 4%. No value here is corrected for that. In five defects' cells with the usual potentials, a cutoff of 600 eV or four k-points moved an element's in r²SCAN by under 1% on average. No larger cell was tried, and no second code has repeated a film.", "lab_check": "Against seven measured couplings of Zn, Ga and O in crystalline oxides and hydroxides, r²SCAN's median miss was 20%, which misses our bar of 15%, LAK's 20% and HSE06's 18%. r²SCAN's were 20 to 26% too small at three Ga, 43% at the one Zn, and up to 17% too large at three O. With semicore potentials, which we tried afterwards, its median miss was 18%. We found none at In or H, or in a film.", "series": "Quadrupole couplings: added H atoms in amorphous In–Ga–Zn oxide (In:Ga:Zn = 3:1:2)", "cell": {"name": "cell 2, site 148", "atoms_with_no_defect": "In36 Ga12 Zn24 O96", "side_Å": 12.87, "film's_density_g/cm³": 6.19}, "charge": "−1", "hydrogen_is": "H on metal", "atoms_within_4_Å_of_the_defect_or_described_below,_by_their_numbers_in_this_cell,_xyz_in_Å": "H 168: 0.00 0.00 0.00; In 19: -0.44 -1.68 0.39; Zn 69: -0.45 1.00 -1.46; O 160: 1.38 0.60 -1.94; O 107: -2.00 1.41 -0.24; O 110: 0.87 -1.55 2.10; O 115: -0.93 0.91 2.45; In 25: -0.73 2.51 1.03; Zn 61: 2.47 -0.87 -1.04; O 148: 1.18 -2.43 -0.98; Zn 66: -2.81 0.27 1.07; O 116: 0.22 2.89 -0.90; O 120: -1.73 -2.06 -1.43; O 104: -2.45 -1.68 1.30; O 82: 2.26 2.20 0.76; O 97: -1.78 0.71 -2.92; In 23: 0.79 0.04 3.41; O 161: 3.40 -0.77 0.72; In 28: 2.35 2.48 -1.40; O 164: -0.59 -3.81 0.62", "about_this_form": ["This form came from a search for H on metal, which usually isn't the lowest at this charge: in r²SCAN a hydroxyl beside a metal–metal bond is often lower.", "The film doesn't go back once this defect is undone, so its changes include a lasting rearrangement."], "nuclei": [{"nucleus": "²H of atom 168", "is": "an H on metal", "neighbours_(and_how_many_O_each_metal_has)": "In at 1.78 Å (5 O), Zn at 1.82 Å (4 O); nearest O at 2.46 and 2.46 Å", "C_Q_MHz": {"r²SCAN": 0.061, "LAK": 0.064, "HSE06": 0.063}, "η": {"r²SCAN": 0.22, "LAK": 0.21, "HSE06": 0.24}}, {"nucleus": "¹⁷O of atom 82", "is": "the most changed O within 4 Å", "neighbours_(and_how_many_O_each_metal_has)": "In at 2.10 Å (6 O), In at 2.14 Å (6 O), In at 2.18 Å (6 O)", "from_the_defect_Å": 3.24, "in_the_perfect_film": "In at 2.18 Å (6 O), In at 2.19 Å (6 O), In at 2.27 Å (6 O), In at 2.32 Å (5 O)", "moved_from_there_Å": 0.16, "in_the_perfect_film_in_r²SCAN": {"C_Q_MHz": -2.31, "η": 0.74}, "C_Q_MHz": {"r²SCAN": 3.11, "LAK": 2.8, "HSE06": 3.35}, "η": {"r²SCAN": 0.82, "LAK": 0.87, "HSE06": 0.79}}, {"nucleus": "¹¹⁵In of atom 19", "is": "the nearest metal to an H on metal", "neighbours": "O at 2.15, 2.16, 2.20, 2.26 and 2.27 Å; H at 1.78 Å; nearest metal Ga at 3.13 Å", "from_the_defect_Å": 1.78, "in_the_perfect_film": "O at 2.12, 2.16, 2.17, 2.18, 2.24 and 2.26 Å; nearest metal Zn at 2.99 Å", "moved_from_there_Å": 0.1, "in_the_perfect_film_in_r²SCAN": {"C_Q_MHz": 115, "η": 0.78}, "C_Q_MHz": {"r²SCAN": -267, "LAK": -268, "HSE06": -280}, "η": {"r²SCAN": 0.47, "LAK": 0.46, "HSE06": 0.47}}], "other_atoms_within_4_Å": {"columns": "the atom (and its neighbours), its distance from the defect in Å, C_Q in MHz in the perfect film in r²SCAN, the same here in r²SCAN, LAK and HSE06, and η here in r²SCAN", "rows": ["Zn 69 (4 O and 1 H, was 4 O) 1.82 -19.3 -23.8 -24.2 -24.6 0.77", "O 160 (In2Zn2) 2.46 -2.12 -1.82 -1.80 -1.90 0.15", "O 107 (In2Zn2) 2.46 2.52 3.40 3.22 3.58 0.53", "O 110 (In3) 2.75 5.02 4.98 4.64 5.24 0.57", "O 115 (In3Zn) 2.78 4.20 3.55 3.33 3.77 0.43", "In 25 (5 O) 2.81 393 -272 -271 -288 0.89", "Zn 61 (4 O) 2.82 -15.5 -16.5 -16.9 -17.3 0.07", "O 148 (In2GaZn) 2.88 2.93 3.46 3.28 3.57 0.60", "Zn 66 (5 O) 3.02 -26.9 28.1 28.8 28.6 0.34", "O 116 (In2Zn2) 3.04 -1.77 -2.39 -2.26 -2.56 0.61", "O 120 (In3Ga) 3.04 3.41 3.48 3.28 3.69 0.15", "O 104 (InGaZn2) 3.24 -3.02 -2.76 -2.67 -2.83 0.63", "O 97 (In3Zn) 3.50 2.44 1.43 1.32 1.53 0.73", "In 23 (5 O) 3.50 230 294 291 308 0.46", "O 161 (In3Zn) 3.56 2.34 2.10 1.99 2.10 0.75", "In 28 (6 O) 3.69 -67 -65 -65 -69 0.85", "O 164 (InGaZn) 3.91 3.96 4.33 4.03 4.54 0.28"]}, "run_times": ["r²SCAN ground state, with core levels and field gradients, in VASP, 2 runs (168 to 169 atoms): 549 to 649 s each on 16 vCPUs (AMD EPYC, Intel Xeon).", "LAK ground state, with core levels and field gradients, in VASP (169 atoms): 871 s on 16 vCPUs (AMD EPYC).", "HSE06 ground state, with core levels and field gradients, in VASP (169 atoms): 2,009 s on 16 vCPUs (AMD EPYC)."]}